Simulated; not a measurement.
{"formula": "Ca2RuGa", "space_group": "R3m", "property": "optical response and colour of a metal", "method": {"name": "r²SCAN+rVV10", "program": "dft", "known_error": "In our tests on 21 metals, its reflectance near 633 nm missed the measured one by 4 percentage points in the median, but by 19 to 28 in copper, TiN and AuAl₂, and in an earlier test by 38 in VN."}, "notes": ["The spectrum is that of independent particles, without local fields or spin–orbit coupling. The free electrons' damping isn't calculated, but taken as 0.1 eV. The transitions between bands are smeared by 0.1 eV, and their lifetimes, which would smooth peaks and dips, are left out.", "A reflectance is a flat surface's at normal incidence, and the colour is that of its mirror reflection in daylight. They and ε are means over polarisations. The film is free-standing and has that mean ε, and the sunlight is AM1.5G. The sphere is far smaller than the wavelength, and a value for a range is a mean over photon energy.", "These are the figures of the magnetic order that is given, and can change much with that order. The plasma energy and colour can be far off if the moments are false. Local fields would change ε most for light polarised perpendicular to its layers.", "The lowest plasmon is taken as the first energy at which ε₁ rises through zero with an ε₂ under 2, or under 5 if that zero is sharp. The strongest peak of energy loss can lie far higher."], "caution": "The crystal's structure or ground state is in some doubt; see the notes after the results.", "structure": {"cell": {"a": 4.213, "c": 21.634}, "sites": [["Ca", "3a", 0, 0, 0], ["Ca", "3a", 0, 0, 0.176], ["Ru", "3a", 0, 0, 0.4207], ["Ga", "3a", 0, 0, 0.7549]], "relaxed_in": "r²SCAN+rVV10", "starting_structure": "a calculated one from the Alexandria database"}, "values": {"unscreened_plasma_energy_of_free_electrons_eV": 3.66, "least_unscreened_plasma_energy_over_polarisations_eV": 2.99, "polarisation_of_plasmon_and_onset": "across c", "lowest_plasmon_eV": 7.43, "interband_onset_eV": null, "reflectance_percent": {"450 nm": 60, "550 nm": 60, "633 nm": 57, "650 nm": 57}, "permittivity_at_633_nm": {"ε1": -7.3, "ε2": 18}, "interband_ε2": {"0.5 eV": 45, "0.75 eV": 27, "1 eV": 16, "1.25 eV": 14, "1.5 eV": 24, "2 eV": 17, "3 eV": 5.6, "5 eV": 2.8}, "plasmonic_quality_−ε1/ε2_at_633_nm": 0.4, "colour_CIELAB": {"L*": 81, "a*": -2, "b*": 0, "C*": 2}, "sunlight_absorbed_by_an_opaque_piece_percent": 42, "daylight_through_a_10_nm_film_percent": 31, "width_of_hyperbolic_range_eV": 0.0, "absorption_of_a_small_sphere_in_water_um2_per_um3": {"400 to 700 nm": 25, "700 to 1350 nm": 8.1}, "mean_interband_ε2_from_800_to_2500_nm": 23}, "ground_state": {"method": "r²SCAN+rVV10", "program": "dft", "energy_above_hull_meV_per_atom": 93, "magnetic_order": "ferromagnetic", "kind_of_order_is_decided_in_this_method": false}, "notes_on_the_results": {"notes": ["The free electrons' plasma energy is 3.66 eV (3.9 across c and 3.0 along c). The plasmon is given for light polarised across c, where the crystal conducts best. That polarisation's ε₁ first rises through zero at 1.17 eV, but with an ε₂ of 16 that is too damped to count as a plasmon. The lowest zero that is sharp, or has little loss, is the plasmon at 7.43 eV. By axis, the lowest plasmons are: 7.43 eV (a zero at 1.17 eV is too damped) across c and none under 8 eV (a zero at 1.72 eV is too damped) along c.", "Up to 8 eV, the mean ε₂ of the transitions between bands has local peaks of 23 at 1.6 eV and 3.3 at 5.6 eV. For light polarised across c, the ε₂ of the transitions between bands is already over 1 at 0.3 eV, the lowest energy that is looked at, so no onset is given. A clear window, in which it stays under 1 just above the plasmon, is looked for only where the plasmon lies under 5 eV.", "At 633 nm, by axis, ε is −12 + 23i across c and 1.4 + 8.7i along c. Depending on the polarisation, it reflects 67% across c and 37% along c, a contrast of 30 points.", "Between 0.5 and 5 eV, a small sphere of it in water absorbs with its most prominent peak at 3.84 eV, where its cross-section for each volume is 114 μm² per μm³ and ε is −2.8 + 3.3i for the polarisation that absorbs most. The sphere's plasmon needs ε₁ near −3.5 and a small ε₂.", "From 4.40 eV to 7.42 eV, ε₁ is negative for one polarisation and positive for another, and that is the widest of several such stretches. But to count as hyperbolic it has to be larger in size than ε₂ in both, and no such range is 0.05 eV wide. Within that stretch it comes nearest at 6.23 eV, where ε is −1.2 + 2.9i across c and 1.2 + 2.9i along c.", "The remaining notes are on the crystal's structure and ground state.", "The magnetic order is undecided, since a rougher run with opposed spins, which are slight within the atomic spheres, ended near or below parallel spins and wasn't followed up. DFT often gives a metal weak moments that the real one lacks, so this one's may not be real."]}, "run_times": {"this_property": ["r²SCAN+rVV10 single point with independent-particle optics (4 atoms, 2,048 k-points, 71 bands, k·p interpolation between the k-points, spin-polarised): 73 s on 16 vCPUs (AMD EPYC)."]}}